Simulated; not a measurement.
{"molecule": "TeH(NHMe)", "what": "The cross section and rate for the ionisation of hydrido(methylamido)tellurium by electrons, with its polarisability, in the gas", "formula": "CH5NTe", "ligands": {"NHMe": "methylamido"}, "about": "Each species is calculated as one molecule in vacuum, in its lowest form found. Molecules are chosen to fill series, and some have never been made.", "series": ["The ions of MH(NHMe), in the gas", "The ions of Te(NHMe)X, in the gas", "The ions of TeHX, in the gas", "The ions of TeH₂₋ₙ(NHMe)ₙ, in the gas"], "method": {"structure": "The lowest form found of the neutral, a singlet, from starts that the learned potential OrbMol-v2 proposed. It was relaxed in ωB97X-D3(BJ), in PySCF.", "cross_section": "The binary-encounter-Bethe (BEB) model of Kim and Rudd (Phys. Rev. A 50, 3954), a formula with no fitted constant, on the binding and kinetic energies of Hartree–Fock orbitals from PySCF 2.15.1. Those are in def2-TZVP. The level with the largest share (93%) of the orbital that ωB97X-D3(BJ)'s ion lacks is moved to ωB97M-V's vertical ionisation energy, as is any that lies above that, and the others keep Hartree–Fock's energies, which are often too deep. The rates depend strongly on those levels, so they're rougher than the peak. It's the total over all the ions that a collision gives, but leaves out excitation followed by autoionisation. Orbitals of like energies are listed together. Atoms beyond Ne have that basis uncontracted, and SBKJC core potentials, after Huo and Kim (Chem. Phys. Lett. 319, 576). Ionisation from those cores is left out.", "on_G₀W₀'s_levels": "The same sum, on ωB97X-D3(BJ)'s orbitals in that basis, with their binding energies from PySCF's G₀W₀ (density-fitted, by analytic continuation), and with no level moved. Each estimates a band of the photoelectron spectrum, without spin–orbit coupling, though beyond about 20 eV a real band often breaks up into satellites. Levels that DFT puts deeper than 40 eV only keep DFT's energies, and are marked so. A level's make-up is Löwdin's, in the free atoms' orbitals.", "dipole_and_polarisability": "ωB97M-V without its VV10 term, in PySCF, with all electrons in x2c-TZVPPall and diffuse functions. The polarisability is the electronic part alone, from the dipole in small static fields."}, "checks_against_measurements": ["On 13 measured peak cross sections of main-group molecules (etchants, CO2 and halides of Si, Ga, Ge and Sn), BEB on Hartree–Fock's levels is off by a mean of 1.54 Å² (20.6%), and it misses the limits that were set beforehand (20% in values, 50% in their differences, and 85% of those with the right sign). Its mean signed error is -9.8%, and its largest is 3.71 Å². Its differences between related molecules are 38% off, and 10 of the 11 that are clearly not zero have the right sign. On those 13, BEB on G₀W₀'s levels is off by 22.7%, and misses the limits too. On 7 more (alcohols, oxides of nitrogen and C2H2), which are too few to judge, the two are off by 12.5% and 20.6%, or 16.1% and 19.5% with a rough value for SiMe4.", "The rates, and the cross sections away from the peak, aren't checked.", "On 240 measured photoelectron bands up to 20 eV, of 50 small closed-shell molecules with no metal (matched in order), G₀W₀ is off by a mean of 0.24 eV (1.6%) and at most 1.0 eV, which passes the limit of 3% that was set beforehand. On 58 measured first bands of closed shells, many with heavy atoms, G₀W₀ is off by a mean of 0.15 eV (1.3%) and at most 0.5 eV, which passes the limit of 3% that was set beforehand. Radicals' aren't checked.", "On 16 measured polarisabilities (of hydrides, halides, three metallocenes and OsO4), ωB97M-V is off by a mean of 0.31 Å³ (3.6%), which passes the limit of 6% that was set beforehand, as do its trends. It had no case like this one, so this counts as unchecked."], "vertical_ionisation_energy_eV": {"ωB97M-V": 8.51, "PBE0-D3(BJ)": 8.43, "r²SCAN-D4": 8.38, "B2GP-PLYP-D3(BJ)": 8.44, "CCSD(T)": 8.51}, "Hartree–Fock_orbitals_[binding_eV,kinetic_eV,electrons]": [[8.4, 12.6, 2, "moved to the ionisation energy"], [10.6, 38.5, 2], [11.6, 21.2, 2], [13.9, 26.9, 2], [15.5, 32.5, 2], [16.1, 26.5, 2], [17.6, 31.4, 2], [21.7, 17.9, 2], [24.7, 34.5, 2], [32.0, 45.8, 2], [306.2, 436.0, 2], [423.5, 602.0, 2]], "BEB_cross_section_Å²": {"10 eV": 0.48, "12 eV": 1.27, "15 eV": 2.7, "20 eV": 5.05, "30 eV": 8.16, "50 eV": 10.3, "70 eV": 10.6, "100 eV": 9.96, "200 eV": 7.57, "500 eV": 4.31, "1000 eV": 2.58}, "its_peak": {"eV": 64, "Å²": 10.6}, "BEB_rate_coefficient_for_Maxwellian_electrons_m³_per_s": {"kT = 2 eV": {"value": 6.3e-16, "with_the_methods'_highest_and_lowest_ionisation_energies": [6.3e-16, 6.8e-16]}, "kT = 3 eV": {"value": 3.9e-15, "with_the_methods'_highest_and_lowest_ionisation_energies": [3.9e-15, 4.1e-15]}, "kT = 5 eV": {"value": 2e-14, "with_the_methods'_highest_and_lowest_ionisation_energies": [2e-14, 2.1e-14]}, "kT = 10 eV": {"value": 8.7e-14, "with_the_methods'_highest_and_lowest_ionisation_energies": [8.7e-14, 8.9e-14]}}, "on_G₀W₀'s_levels": {"G₀W₀_levels_[binding_eV,kinetic_eV,electrons,make-up]": [[8.4, 13.4, 2, "96% Te 5p"], [9.6, 40.5, 2, "70% N 2p"], [11.3, 22.1, 2, "48% Te 5p"], [13.2, 26.3, 2, "37% H 1s, 24% C 2p"], [14.5, 32.7, 2, "33% N 2p, 31% C 2p"], [15.1, 26.9, 2, "51% C 2p, 28% H 1s"], [16.3, 31.9, 2, "37% N 2p, 29% C 2p"], [19.7, 22.2, 2, "46% Te 5s, 22% H 1s"], [22.0, 31.7, 2, "29% C 2s, 27% H 1s"], [27.5, 45.9, 2, "50% N 2s"], [280.2, 435.5, 2, "99% C 1s", "DFT's"], [392.3, 601.5, 2, "100% N 1s", "DFT's"]], "BEB_cross_section_Å²": {"10 eV": 0.585, "12 eV": 1.53, "15 eV": 3.1, "20 eV": 5.74, "30 eV": 9.15, "50 eV": 11.4, "70 eV": 11.6, "100 eV": 10.9, "200 eV": 8.22, "500 eV": 4.65, "1000 eV": 2.78}, "its_peak": {"eV": 62, "Å²": 11.6}, "BEB_rate_coefficient_for_Maxwellian_electrons_m³_per_s": {"kT = 2 eV": 7.5e-16, "kT = 3 eV": 4.6e-15, "kT = 5 eV": 2.3e-14, "kT = 10 eV": 9.9e-14}, "agreement": "Its first level, at 8.36 eV, is 2% below ωB97M-V's vertical ionisation energy without its spin–orbit shift. Its peak is 10% above that on Hartree–Fock's levels, and its rate at kT = 3 eV is 17% above theirs."}, "in_ωB97M-V": {"dipole_moment_D": 1.16, "mean_polarisability_Å³": 9.53}, "atoms_in_ωB97X-D3(BJ)_Å": "Te 0.000 0.000 0.000; H -1.433 0.658 0.542; C -1.689 -1.135 -2.149; N -0.530 -0.281 -1.912; H -1.820 -1.275 -3.226; H -1.510 -2.112 -1.698; H -2.625 -0.736 -1.734; H -0.620 0.607 -2.385", "run_times": ["ωB97X-D3(BJ) relaxations of a neutral species, with its vibrations, and its single points in four functionals and with spin–orbit coupling, and its ions at that structure, its Hartree–Fock orbitals and its dipole in small fields, in PySCF (8 atoms): 308 s on 4 vCPUs (AMD EPYC).", "ωB97X-D3(BJ) single points of a neutral and its cation, with the neutral's Hartree–Fock orbitals and G0W0 levels, in PySCF (8 atoms): 25 s on 4 vCPUs (AMD EPYC)."]}